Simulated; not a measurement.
{"formula": "CaLa3C", "space_group": "P2_1/c", "property": "electric field gradients and quadrupole couplings", "method": {"name": "r²SCAN", "program": "dft", "known_error": "In our tests on 74 crystals, none a known magnet or with a U, 83 quadrupole couplings lay typically 10% from the measured ones, but small ones can be far off, and in four salts with nearly degenerate d orbitals Fe's Mössbauer splittings were mostly 1.6 to 3 times too large."}, "notes": ["The gradients are for atoms at rest. Vzz is the tensor's principal value of largest size. A coupling is the size of eQVzz/h, for the isotope's tabulated quadrupole moment Q (Stone, IAEA, INDC(NDS)-0833, 2021). A site's number counts its element's sites in the structure's order.", "The gradients are those of the magnetic state, whose order, uneven filling of the orbitals or slight distortion can give a site a gradient or an asymmetry that the structure's symmetry forbids. Where it makes a site's atoms differ, the largest is given. An NQR line leaves out the hyperfine field of that order, which would split it.", "The remaining notes are on the crystal's structure and ground state.", "r²SCAN can give a metal moments that are too large, or that the real one lacks, and can choose the wrong order."], "caution": "Some of these results are doubtful; see the notes after them.", "structure": {"cell": {"a": 10.172, "b": 6.747, "c": 9.914, "beta": 100.25}, "sites": [["Ca", "4e", 0.0609, 0.1053, 0.1916], ["La", "4e", 0.2189, 0.6107, 0.0696], ["La", "4e", 0.3295, 0.08, 0.9441], ["La", "4e", 0.4403, 0.5723, 0.8185], ["C", "4e", 0.438, 0.743, 0.5535]], "relaxed_in": "r²SCAN", "starting_structure": "a calculated one from the Alexandria database"}, "values": {"sites": {"Ca": {"Vzz_1e21_V_per_m2": -0.86, "asymmetry": 0.3, "isotope": "43Ca", "quadrupole_coupling_size_MHz": 0.849, "highest_NQR_line_MHz": 0.18}, "La1": {"Vzz_1e21_V_per_m2": -16.8, "asymmetry": 0.17, "Vzz_axis": "towards a neighbouring C", "isotope": "139La", "quadrupole_coupling_size_MHz": 83.6, "highest_NQR_line_MHz": 17.9}, "La2": {"Vzz_1e21_V_per_m2": 14.8, "asymmetry": 0.31, "Vzz_axis": "at 89° to its shortest bond (to C)", "isotope": "139La", "quadrupole_coupling_size_MHz": 73.9, "highest_NQR_line_MHz": 15.7}, "La3": {"Vzz_1e21_V_per_m2": 21.5, "asymmetry": 0.9, "Vzz_axis": "at 88° to its shortest bond (to C)", "isotope": "139La", "quadrupole_coupling_size_MHz": 107, "highest_NQR_line_MHz": 20.9}, "C": {"Vzz_1e21_V_per_m2": -0.94, "asymmetry": 0.92}}}, "ground_state": {"method": "r²SCAN", "program": "dft", "energy_above_hull_meV_per_atom": 56, "magnetic_order": "ferromagnetic", "kind_of_order_is_decided_in_this_method": false}, "notes_on_the_results": {"notes": ["At Ca and C, a coarser mesh of k-points may change the gradient by up to a quarter, or by 0.04 × 10²¹ V/m² where it is small.", "Where the asymmetry is near 1, Vzz's sign and axis say little."]}, "run_times": {"this_property": ["r²SCAN single point with electric field gradients, with its SCF unconverged, 2 runs (20 atoms, 280 k-points, spin-polarised): 6.0 to 32 min each on 16 vCPUs.", "r²SCAN single point with electric field gradients (20 atoms, 280 k-points, spin-polarised): 12 min on 32 vCPUs (Intel Xeon).", "r²SCAN single point with electric field gradients (20 atoms, 144 k-points, spin-polarised): 65 min on 16 vCPUs (Intel Xeon).", "Together these used 34 vCPU-hours."]}}